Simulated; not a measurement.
{"formula": "HfTiO4", "space_group": "P-1", "property": "point defect", "of": {"defect": "N on O's site", "site": ["O", "2i", 0.218, 0.0831, 0.8826]}, "method": {"name": "HSE06 supercell at one k-point, with the atoms relaxed from where r²SCAN left them after a search in PBEsol, and corrected for its size, with r²SCAN's changes of energy in a larger supercell of 192 atoms", "program": "VASP 6.6.1, with our DFT code for the band gap and the permittivities, and pydefect 0.10.1 for the correction", "known_error": "Only two deep acceptors' levels were checked, which were 0.06 and 0.13 eV deeper than measured; those tests had no larger supercell and no relaxation in the hybrid."}, "notes": ["Each charge's spin was chosen at a k-point that splits degenerate levels, and in PBEsol unless another came close there, so a higher one may be the true one. Only the nearest neighbours are listed, so longer bonds may be left out. An element's sites are numbered in the order in which the structure lists them.", "In such a compound of Ti, HSE06's gap may be too wide as well as too narrow, and the levels' depths err with it.", "The remaining notes are on the crystal's structure and ground state.", "In a wide-gap oxide of Ti, V, Nb, Ta, Mo or W, the gap in r²SCAN is typically 0 to 15% below the measured edge of absorption, by our tests."], "caution": "Some of these results are doubtful; see the notes after them.", "structure": {"cell": {"a": 4.88, "b": 5.021, "c": 5.354, "alpha": 94.65, "beta": 92.22, "gamma": 94.22}, "sites": [["Hf", "2i", 0.0248, 0.2801, 0.2184], ["Ti", "2i", 0.473, 0.2427, 0.6911], ["O", "2i", 0.218, 0.0831, 0.8826], ["O", "2i", 0.2474, 0.5915, 0.0779], ["O", "2i", 0.2557, 0.524, 0.5628], ["O", "2i", 0.291, 0.0434, 0.3849]], "relaxed_in": "r²SCAN", "starting_structure": "an ordered model of a disordered alloy, made by putting other elements into a structure from the Materials Project or the Crystallography Open Database and relaxing it with the learned potential PET-OMat"}, "values": {"host_band_gap_eV": 4.95, "stable_charges": [3, 1, 0, -1], "further_charges_may_be_stable": true, "transition_levels": [{"charges": "+3/+1", "above_valence_band_eV": 1.71, "below_conduction_band_eV": 3.24}, {"charges": "+1/0", "above_valence_band_eV": 1.92, "below_conduction_band_eV": 3.04}, {"charges": "0/-1", "above_valence_band_eV": 2.18, "below_conduction_band_eV": 2.78}], "capture_of_a_carrier": {"charge_before": 0, "captures": "electron", "zero_phonon_line_eV": 2.78, "relaxation_energy_eV": 1.27, "mean_phonon_energy_meV": 61, "huang_rhys_factor": 20.8, "classical_barrier_to_nonradiative_capture_eV": 0.45, "emission_peak_if_radiative_eV": 1.51, "emission_width_at_300_K_eV": 0.72}}, "ground_state": {"method": "r²SCAN", "program": "our DFT code", "energy_above_hull_meV_per_atom": 16, "magnetic_order": "none"}, "notes_on_the_results": {"notes": ["Charges from +3 to −1 were calculated, in a supercell of 96 atoms whose images lie 10.7 Å apart. There, at one mean-value k-point, away from Γ, VASP relaxed 116 defect structures with PBEsol, and then, with r²SCAN, the best at each charge that the defect held. A relaxation stops, often at its first step in the second functional, once it is predicted to gain under 4 meV more in the first or 8 meV in the second, and that gain is counted. One that runs out of steps may have up to 50 meV left. The size correction (after Kumagai and Oba) uses a static permittivity of 18 to 30 by axis. Each of three sites of O had its own search through the charges. The numbers here are for the site O1, on which the defect costs least in r²SCAN, to within 0.05 eV, at a charge of 0. Of the four sites that O has, only three were calculated.", "VASP then relaxed the perfect cell and five of the defect's structures in HSE06, on the same lattice. The perfect cell's atoms moved by up to 0.02 Å, which gained 0.07 eV, and the defect's structures were given the same moves beforehand. The valence-band top is the perfect cell's highest level, moved by r²SCAN's step from its k-point to the true top. The gap of 4.95 eV is HSE06's by our DFT code on r²SCAN's structure, plus the 0.04 eV by which relaxing widened it at the cell's k-point. These values leave out spin–orbit coupling, which hardly changes the ground state's gap.", "With r²SCAN, VASP also relaxed the states that are stable or nearly so in a larger supercell, of 192 atoms whose images lie 13.5 Å apart, and corrected them likewise. That changed their energies by +0.09 eV at +3, −0.01 eV at +2, −0.03 eV at +1, −0.01 eV at 0 and +0.01 eV at −1. HSE06 wasn't run in that cell, and its energies at those charges are given the same changes.", "As the Fermi level rises through the gap, the defect's charge goes from +3 to +1, then 0, then −1. (+3/+1) lies 1.71 eV above the valence-band top and 3.24 eV below the conduction-band bottom. It takes more than one electron at once, but there the charge +2 lies 0.04 eV higher, so near that a negative U isn't shown. (+1/0) lies 1.92 eV above the valence-band top and 3.04 eV below the conduction-band bottom. (0/−1) lies 2.18 eV above the valence-band top and 2.78 eV below the conduction-band bottom.", "Counting from the valence-band top, the study from r²SCAN's energies, in HSE06's gap of 4.91 eV on r²SCAN's structure, has (+3/+1) at 1.63 eV; (+1/0) at 1.68 eV; (0/−1) at 2.17 eV.", "At a charge of −1, it has 1 Ti at 1.76 Å and 2 Hf at 2.08 to 2.15 Å, where O had 1 Ti at 1.81 Å and 2 Hf at 2.12 to 2.26 Å. At a charge of 0, with one unpaired electron and 76% of the atoms' spin on one N, it has 1 Ti at 1.92 Å and 2 Hf at 2.18 to 2.26 Å, where O had 1 Ti at 1.81 Å and 2 Hf at 2.12 to 2.26 Å. At a charge of +1, it has 1 O at 1.46 Å, 1 Ti at 1.95 Å and 2 Hf at 2.21 to 2.28 Å, where O had 1 Ti at 1.81 Å and 2 Hf at 2.12 to 2.26 Å, and lies 0.4 Å off the site, and one O atom has moved 1.0 Å towards the defect's site. At a charge of +3, with two unpaired electrons and 85% of the atoms' spin on one N and one O, it has 1 O at 1.25 Å, where O had 1 Ti at 1.81 Å and 2 Hf at 2.12 to 2.26 Å (of which 2 Hf are now 2.43 to 2.58 Å away and 1 Ti is now 2.27 Å away), and lies 0.5 Å off the site, and one O atom has moved 1.2 Å towards the defect's site.", "The defect's own relaxation in HSE06 gained 0.04 eV at +3, 0.02 eV at +2, 0.02 eV at +1, 0.01 eV at 0 and 0.01 eV at −1.", "At a charge of 0 the defect can capture an electron from the conduction-band bottom, which frees 2.78 eV. The atoms then move, by 2.6 amu^½ Å in mass-weighted distance, and give 1.27 eV to phonons, so the emission peaks at 1.51 eV. Of that relaxation, 0.30 eV is the correction for the cell's size, mostly for the ions' polarisation beyond it. The motion and its forces are only those within the cell. By the forces that set off that motion, the phonons' mean energy is 61 meV, and so the Huang–Rhys factor is 21. That makes the band 0.66 eV wide at half its height in the cold, and 0.72 eV at 300 K. The two states' parabolas cross 0.45 eV up, which is the classical barrier to capture without light. Any error in HSE06's gap passes into these energies. Stiff modes rule the phonons' mean energy, so the Huang–Rhys factor is a lower bound. In our one test, HSE06 put the emission of C in GaN 0.6 eV too low.", "The levels on the other sites are only for information, and are from r²SCAN's energies in the first supercell, counted from HSE06's valence-band top. On O3 it costs 0.31 eV less in mid-gap, and has (+3/+2) at 1.75 eV; (+2/−1) at 1.80 eV. On O4 it costs 0.20 eV less in mid-gap, and has (+3/+1) at 1.65 eV; (+1/−1) at 1.90 eV.", "In r²SCAN another spin lay about as low at a charge of +3. The hybrid wasn't run with that spin, so such a charge may be more stable than it seems here."]}, "run_times": {"this_property": ["Our DFT code, r²SCAN single point (12 atoms, 80 k-points): 9 s on 4 vCPUs (Intel Xeon 6975P-C).", "Our DFT code, HSE06 single point with band energies (12 atoms, 48 k-points, bands at 8 k-points): 93 s on 16 vCPUs (AMD EPYC).", "Our DFT code, r²SCAN single point with band energies (12 atoms, 160 k-points, bands at 4 k-points): 17 s on 4 vCPUs (Intel Xeon 6975P-C).", "Our DFT code, r²SCAN DFPT Γ-point phonons, permittivity and Born charges with their ground state (12 atoms, 80 k-points, further k-points of its own for the field's response): 1.7 min on 4 vCPUs (Intel Xeon Platinum 8488C).", "pydefect, finite-size charge corrections, 136 runs: 2 to 5 s each on 4 vCPUs, summing to 5.3 min.", "Its runs, timed or not, include those on the perfect crystal, and the semilocal search for the defect's structures."]}}